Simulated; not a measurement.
{"formula": "MgAlON", "space_group": "Pca2_1", "property": "Seebeck coefficient against doping and temperature", "of": {"carriers": "holes"}, "method": {"name": "Boltzmann equation at a constant relaxation time, on r²SCAN's bands with spin–orbit coupling", "program": "The DFT code and BoltzTraP2 26.3.1", "known_error": "In our only tests with gaps over 1 eV in r²SCAN, on three oxides and TiCoSb, whose gaps reach 2.2 eV, it fell short of all 14 measured coefficients, typically by a third."}, "notes": ["BoltzTraP2 interpolated the bands from 161 k-points that symmetry leaves distinct, and misses further points near the edges by about 1 meV.", "Each mass is that of one parabolic band with as many holes and the same conductivity or Seebeck coefficient.", "While one sign of carrier conducts, the coefficient depends on how the relaxation time changes with energy, and not on its length. The second set of values has scattering in proportion to the density of states, which in doped crystals missed measurements by more, nearly always falling short, and sometimes had the wrong sign.", "The highest power factor is sought among the dopings of 10¹⁷ to 10²¹ per cm³ that give the coefficient the carriers' own sign, and leave the Fermi level within 0.5 eV of the gap.", "Doping only moves the Fermi level in the static crystal's bands, which is crude at 10²¹ per cm³. Phonon drag and polarons are left out, and whether the crystal can be so doped or so heated isn't calculated.", "The remaining notes are on the crystal's structure and ground state.", "The gap in r²SCAN is typically 20 to 30% too narrow, by our tests."], "caution": "Some of these results are doubtful; see the notes after them.", "values": {"net_doping_per_cm3": [1e+18, 1e+19, 1e+20, 1e+21], "seebeck_coefficient_microvolt_per_K": {"300 K": [634, 436, 238, 59], "600 K": [695, 497, 299, 110], "900 K": [739, 541, 343, 154]}, "seebeck_coefficient_with_scattering_by_density_of_states_microvolt_per_K": {"300 K": [620, 422, 225, 42], "600 K": [674, 475, 277, 80], "900 K": [706, 507, 309, 110]}, "seebeck_coefficient_by_axis_microvolt_per_K": {"a": {"300 K": [643, 444, 247, 73], "600 K": [715, 516, 319, 136], "900 K": [770, 572, 374, 189]}, "b": {"300 K": [709, 510, 307, 95], "600 K": [772, 575, 376, 187], "900 K": [886, 690, 494, 316]}, "c": {"300 K": [632, 434, 236, 56], "600 K": [690, 491, 293, 101], "900 K": [729, 530, 332, 140]}}, "conductivity_over_relaxation_time_1e18_per_ohm_m_s": {"300 K": [0.017, 0.17, 1.6, 13], "600 K": [0.014, 0.14, 1.4, 12], "900 K": [0.011, 0.11, 1.1, 9.6]}, "conductivity_over_relaxation_time_by_axis_1e18_per_ohm_m_s": {"a": {"300 K": [0.0095, 0.095, 0.94, 8.7], "600 K": [0.0089, 0.088, 0.88, 8.3], "900 K": [0.0081, 0.081, 0.81, 7.6]}, "b": {"300 K": [8.8e-05, 0.00089, 0.0096, 0.15], "600 K": [0.00013, 0.0013, 0.013, 0.16], "900 K": [0.00018, 0.0018, 0.018, 0.21]}, "c": {"300 K": [0.04, 0.4, 3.9, 31], "600 K": [0.033, 0.33, 3.2, 26], "900 K": [0.026, 0.26, 2.5, 21]}}, "fermi_level_below_the_valence_band_top_eV": {"300 K": [-0.14, -0.08, -0.02, 0.1], "600 K": [-0.32, -0.2, -0.08, 0.08], "900 K": [-0.52, -0.34, -0.16, 0.05]}, "conductivity_mass_in_electron_masses": {"300 K": [1.7, 1.7, 1.7, 2.1], "600 K": [2.0, 2.0, 2.1, 2.4], "900 K": [2.5, 2.5, 2.5, 2.9]}, "seebeck_mass_in_electron_masses": {"300 K": [3.0, 3.0, 2.9, 2.0], "600 K": [2.4, 2.4, 2.3, 2.0], "900 K": [2.2, 2.2, 2.2, 2.1]}, "highest_power_factor_over_relaxation_time_1e10_W_per_m_K2_s": {"300 K": 10, "600 K": 17, "900 K": 23}, "doping_at_that_power_factor_per_cm3": {"300 K": 2e+20, "600 K": 4e+20, "900 K": 7e+20}, "seebeck_coefficient_at_that_power_factor_microvolt_per_K": {"300 K": 173, "600 K": 179, "900 K": 177}, "gap_of_these_bands_eV": 3.57}, "structure": {"cell": {"a": 5.525, "b": 6.355, "c": 5.062}, "sites": [["Mg", "4a", 0.0829, 0.1343, 0], ["Al", "4a", 0.0867, 0.6143, 0.0067], ["O", "4a", 0.067, 0.1382, 0.6016], ["N", "4a", 0.0975, 0.6105, 0.6374]], "relaxed_in": "r²SCAN", "starting_structure": "a calculated one from the Open Quantum Materials Database"}, "ground_state": {"method": "r²SCAN", "program": "dft", "energy_above_hull_meV_per_atom": 85, "magnetic_order": "none"}, "notes_on_the_results": {"notes": ["The bands have a gap of 3.57 eV, against a gap of 3.57 eV without spin–orbit coupling.", "Within 0.3 eV of their top, the valence bands have maxima at Γ (one valley).", "The values without an axis are for grains of all orientations side by side. It can conduct under 5% as well along b as it does at best, so the coefficient there is of little use."]}, "run_times": {"this_property": ["r²SCAN+SOC single point with band energies, 3 runs (16 atoms, 48 k-points): from 16 s (bands at 54 k-points) to 24 s (bands at 83 k-points) on 16 vCPUs (AMD EPYC), summing to 57 s.", "BoltzTraP2, band interpolation and Boltzmann transport (16 atoms, 18 bands, 161 irreducible k-points): 7 s on 4 vCPUs (Intel Xeon).", "BoltzTraP2, band interpolation and search for valleys (16 atoms, 18 bands, 161 irreducible k-points): 2 s on 4 vCPUs (Intel Xeon).", "Together these used 16 vCPU-minutes."]}}